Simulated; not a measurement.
{"formula": "MnSn(PO4)2", "space_group": "P2_1/m", "property": "infrared spectrum", "method": {"name": "r²SCAN+U (U = 1.7 eV on Mn), from the harmonic vibrations at Γ and the Born charges, with those charges from Berry phases, and with the electronic permittivity in HSE06", "program": "dft", "known_error": "In our tests of r²SCAN on 200 measured infrared and Raman lines of 41 crystals, half of the frequencies were within 1.6% and nine in ten within 7%, soft ones worst, but no intensity was compared with a measurement; none of those tests was on a magnet."}, "notes": ["In our tests HSE06's electronic permittivity was 5% below the measured one in MnO, and 7 to 25% below PBEsol+U's in four oxides.", "By symmetry, the optical modes are 22Ag + 14Bg, seen in Raman spectra alone; and 13Au + 20Bu, seen in infrared spectra alone.", "Only a few kinds of bond are examined in naming a mode's motion, so it may also stretch others.", "The magnetic order has less symmetry than the atoms, and the modes are averaged over its domains, so any splitting that it causes is left out.", "The lines are at their harmonic, transverse frequencies. Stability away from Γ wasn't calculated. Intensities are areas, averaged over directions and for a mole of the formula as it's written. A relative one has the largest as 100, and is null where symmetry forbids the line. Brackets give the direction of the field that is absorbed. Only the main shares of the kinetic energy are given.", "The values leave out spin–orbit coupling.", "The remaining notes are on the crystal's structure and ground state.", "In our tests on oxides of divalent Mn or Ni, the gap in r²SCAN with a U was mostly too narrow, by up to 1.8 eV.", "r²SCAN+U can choose the wrong magnetic order, or give one to a crystal that really has none."], "caution": "Some of these results are doubtful; see the notes after them.", "values": {"infrared_active_lines": 33, "strongest_line_cm-1": 882, "its_intensity_km_per_mol": 1737, "total_intensity_km_per_mol": 8413, "highest_polar_longitudinal_frequency_cm-1": 1285, "lines": [{"frequency_cm-1": 62, "symmetry": "Ag", "relative_intensity": null, "raman_active": true, "kinetic_energy": "Sn 35%, O 35%, Mn 16%"}, {"frequency_cm-1": 81, "symmetry": "Bg", "relative_intensity": null, "raman_active": true, "kinetic_energy": "Sn 37%, Mn 32%, O 20%"}, {"frequency_cm-1": 120, "symmetry": "Bg", "relative_intensity": null, "raman_active": true, "kinetic_energy": "O 60%, Sn 18%"}, {"frequency_cm-1": 121, "symmetry": "Au (∥ b)", "relative_intensity": 0, "raman_active": false, "kinetic_energy": "O 39%, Mn 24%, P 20%"}, {"frequency_cm-1": 133, "symmetry": "Ag", "relative_intensity": null, "raman_active": true, "kinetic_energy": "Sn 43%, O 27%, Mn 17%"}, {"frequency_cm-1": 139, "symmetry": "Ag", "relative_intensity": null, "raman_active": true, "kinetic_energy": "Mn 43%, O 30%"}, {"frequency_cm-1": 142, "symmetry": "Bu (⊥ b)", "relative_intensity": 1, "raman_active": false, "kinetic_energy": "Mn 37%, O 37%, Sn 20%"}, {"frequency_cm-1": 145, "symmetry": "Bg", "relative_intensity": null, "raman_active": true, "kinetic_energy": "O 94%", "motion": "turns PO₄ groups"}, {"frequency_cm-1": 159, "symmetry": "Ag", "relative_intensity": null, "raman_active": true, "kinetic_energy": "Mn 49%, O 25%, Sn 16%"}, {"frequency_cm-1": 162, "symmetry": "Bu (⊥ b)", "relative_intensity": 1, "raman_active": false, "kinetic_energy": "Mn 41%, O 31%, P 20%"}, {"frequency_cm-1": 164, "symmetry": "Au (∥ b)", "relative_intensity": 19, "raman_active": false, "kinetic_energy": "O 52%, Mn 32%"}, {"frequency_cm-1": 176, "symmetry": "Au (∥ b)", "relative_intensity": 1, "raman_active": false, "kinetic_energy": "O 82%", "motion": "turns PO₄ groups"}, {"frequency_cm-1": 183, "symmetry": "Bg", "relative_intensity": null, "raman_active": true, "kinetic_energy": "O 59%, Sn 19%"}, {"frequency_cm-1": 192, "symmetry": "Ag", "relative_intensity": null, "raman_active": true, "kinetic_energy": "O 73%, P 18%"}, {"frequency_cm-1": 195, "symmetry": "Bg", "relative_intensity": null, "raman_active": true, "kinetic_energy": "O 63%, Mn 23%"}, {"frequency_cm-1": 197, "symmetry": "Bu (⊥ b)", "relative_intensity": 2, "raman_active": false, "kinetic_energy": "O 48%, Mn 38%"}, {"frequency_cm-1": 212, "symmetry": "Au (∥ b)", "relative_intensity": 0, "raman_active": false, "kinetic_energy": "O 76%", "motion": "turns PO₄ groups"}, {"frequency_cm-1": 213, "symmetry": "Ag", "relative_intensity": null, "raman_active": true, "kinetic_energy": "O 53%, Sn 27%"}, {"frequency_cm-1": 222, "symmetry": "Bg", "relative_intensity": null, "raman_active": true, "kinetic_energy": "O 76%, P 18%"}, {"frequency_cm-1": 226, "symmetry": "Bu (⊥ b)", "relative_intensity": 9, "raman_active": false, "kinetic_energy": "Sn 45%, O 41%"}, {"frequency_cm-1": 237, "symmetry": "Au (∥ b)", "relative_intensity": 0, "raman_active": false, "kinetic_energy": "O 96%", "motion": "turns PO₄ groups"}, {"frequency_cm-1": 275, "symmetry": "Ag", "relative_intensity": null, "raman_active": true, "kinetic_energy": "O 69%"}, {"frequency_cm-1": 280, "symmetry": "Bu (⊥ b)", "relative_intensity": 5, "raman_active": false, "kinetic_energy": "O 57%, P 26%, Mn 15%", "motion": "shifts PO₄ groups"}, {"frequency_cm-1": 285, "symmetry": "Bu (⊥ b)", "relative_intensity": 2, "raman_active": false, "kinetic_energy": "O 83%", "motion": "turns PO₄ groups"}, {"frequency_cm-1": 300, "symmetry": "Ag", "relative_intensity": null, "raman_active": true, "kinetic_energy": "O 61%, Mn 20%, P 17%"}, {"frequency_cm-1": 301, "symmetry": "Bg", "relative_intensity": null, "raman_active": true, "kinetic_energy": "O 85%"}, {"frequency_cm-1": 309, "symmetry": "Au (∥ b)", "relative_intensity": 0, "raman_active": false, "kinetic_energy": "O 80%", "motion": "turns PO₄ groups"}, {"frequency_cm-1": 312, "symmetry": "Bg", "relative_intensity": null, "raman_active": true, "kinetic_energy": "O 86%"}, {"frequency_cm-1": 316, "symmetry": "Au (∥ b)", "relative_intensity": 4, "raman_active": false, "kinetic_energy": "O 88%"}, {"frequency_cm-1": 324, "symmetry": "Bu (⊥ b)", "relative_intensity": 30, "raman_active": false, "kinetic_energy": "O 53%, Sn 23%"}, {"frequency_cm-1": 334, "symmetry": "Ag", "relative_intensity": null, "raman_active": true, "kinetic_energy": "O 44%, Sn 32%, P 20%"}, {"frequency_cm-1": 347, "symmetry": "Ag", "relative_intensity": null, "raman_active": true, "kinetic_energy": "O 68%, Mn 17%"}, {"frequency_cm-1": 351, "symmetry": "Bu (⊥ b)", "relative_intensity": 9, "raman_active": false, "kinetic_energy": "O 67%, Mn 16%"}, {"frequency_cm-1": 363, "symmetry": "Bg", "relative_intensity": null, "raman_active": true, "kinetic_energy": "O 92%", "motion": "bends PO₄ groups"}, {"frequency_cm-1": 372, "symmetry": "Au (∥ b)", "relative_intensity": 2, "raman_active": false, "kinetic_energy": "O 93%", "motion": "bends PO₄ groups"}, {"frequency_cm-1": 448, "symmetry": "Bg", "relative_intensity": null, "raman_active": true, "kinetic_energy": "O 91%", "motion": "stretches Sn–O"}, {"frequency_cm-1": 452, "symmetry": "Au (∥ b)", "relative_intensity": 4, "raman_active": false, "kinetic_energy": "O 92%", "motion": "bends PO₄ groups"}, {"frequency_cm-1": 490, "symmetry": "Ag", "relative_intensity": null, "raman_active": true, "kinetic_energy": "O 95%", "motion": "bends PO₄ groups"}, {"frequency_cm-1": 504, "symmetry": "Ag", "relative_intensity": null, "raman_active": true, "kinetic_energy": "O 88%", "motion": "bends PO₄ groups"}, {"frequency_cm-1": 507, "symmetry": "Bu (⊥ b)", "relative_intensity": 4, "raman_active": false, "kinetic_energy": "O 88%", "motion": "bends PO₄ groups"}, {"frequency_cm-1": 509, "symmetry": "Au (∥ b)", "relative_intensity": 5, "raman_active": false, "kinetic_energy": "O 63%, P 34%", "motion": "bends PO₄ groups"}, {"frequency_cm-1": 520, "symmetry": "Bu (⊥ b)", "relative_intensity": 7, "raman_active": false, "kinetic_energy": "O 93%", "motion": "bends PO₄ groups"}, {"frequency_cm-1": 535, "symmetry": "Au (∥ b)", "relative_intensity": 13, "raman_active": false, "kinetic_energy": "O 81%, P 18%", "motion": "bends PO₄ groups"}, {"frequency_cm-1": 552, "symmetry": "Bg", "relative_intensity": null, "raman_active": true, "kinetic_energy": "O 73%, P 26%", "motion": "bends PO₄ groups"}, {"frequency_cm-1": 560, "symmetry": "Bg", "relative_intensity": null, "raman_active": true, "kinetic_energy": "O 83%, P 15%", "motion": "bends PO₄ groups"}, {"frequency_cm-1": 565, "symmetry": "Bu (⊥ b)", "relative_intensity": 0, "raman_active": false, "kinetic_energy": "O 74%, P 23%", "motion": "bends PO₄ groups"}, {"frequency_cm-1": 566, "symmetry": "Ag", "relative_intensity": null, "raman_active": true, "kinetic_energy": "O 70%, P 26%", "motion": "bends PO₄ groups"}, {"frequency_cm-1": 578, "symmetry": "Bu (⊥ b)", "relative_intensity": 1, "raman_active": false, "kinetic_energy": "O 69%, P 25%", "motion": "bends PO₄ groups"}, {"frequency_cm-1": 584, "symmetry": "Ag", "relative_intensity": null, "raman_active": true, "kinetic_energy": "O 71%, P 24%", "motion": "bends PO₄ groups"}, {"frequency_cm-1": 642, "symmetry": "Bu (⊥ b)", "relative_intensity": 18, "raman_active": false, "kinetic_energy": "O 77%, P 21%", "motion": "bends PO₄ groups"}, {"frequency_cm-1": 645, "symmetry": "Ag", "relative_intensity": null, "raman_active": true, "kinetic_energy": "O 78%, P 21%", "motion": "bends PO₄ groups"}, {"frequency_cm-1": 669, "symmetry": "Bu (⊥ b)", "relative_intensity": 16, "raman_active": false, "kinetic_energy": "O 72%, P 26%", "motion": "bends PO₄ groups"}, {"frequency_cm-1": 679, "symmetry": "Ag", "relative_intensity": null, "raman_active": true, "kinetic_energy": "O 75%, P 24%", "motion": "bends PO₄ groups"}, {"frequency_cm-1": 882, "symmetry": "Au (∥ b)", "relative_intensity": 100, "raman_active": false, "kinetic_energy": "O 62%, P 38%", "motion": "stretches P–O antisymmetrically"}, {"frequency_cm-1": 889, "symmetry": "Bg", "relative_intensity": null, "raman_active": true, "kinetic_energy": "O 59%, P 40%", "motion": "stretches P–O antisymmetrically"}, {"frequency_cm-1": 923, "symmetry": "Au (∥ b)", "relative_intensity": 5, "raman_active": false, "kinetic_energy": "O 60%, P 39%", "motion": "stretches P–O antisymmetrically"}, {"frequency_cm-1": 932, "symmetry": "Bu (⊥ b)", "relative_intensity": 19, "raman_active": false, "kinetic_energy": "O 87%", "motion": "stretches P–O"}, {"frequency_cm-1": 933, "symmetry": "Bg", "relative_intensity": null, "raman_active": true, "kinetic_energy": "O 59%, P 41%", "motion": "stretches P–O antisymmetrically"}, {"frequency_cm-1": 934, "symmetry": "Ag", "relative_intensity": null, "raman_active": true, "kinetic_energy": "O 79%, P 21%", "motion": "stretches P–O"}, {"frequency_cm-1": 939, "symmetry": "Bu (⊥ b)", "relative_intensity": 11, "raman_active": false, "kinetic_energy": "O 94%", "motion": "stretches P–O"}, {"frequency_cm-1": 950, "symmetry": "Ag", "relative_intensity": null, "raman_active": true, "kinetic_energy": "O 86%", "motion": "stretches P–O"}, {"frequency_cm-1": 998, "symmetry": "Ag", "relative_intensity": null, "raman_active": true, "kinetic_energy": "O 76%, P 24%", "motion": "stretches P–O"}, {"frequency_cm-1": 1045, "symmetry": "Bu (⊥ b)", "relative_intensity": 83, "raman_active": false, "kinetic_energy": "O 71%, P 29%", "motion": "stretches P–O antisymmetrically"}, {"frequency_cm-1": 1052, "symmetry": "Ag", "relative_intensity": null, "raman_active": true, "kinetic_energy": "O 75%, P 24%", "motion": "stretches P–O antisymmetrically"}, {"frequency_cm-1": 1072, "symmetry": "Bu (⊥ b)", "relative_intensity": 59, "raman_active": false, "kinetic_energy": "O 69%, P 31%", "motion": "stretches P–O antisymmetrically"}, {"frequency_cm-1": 1164, "symmetry": "Ag", "relative_intensity": null, "raman_active": true, "kinetic_energy": "O 62%, P 38%", "motion": "stretches P–O antisymmetrically"}, {"frequency_cm-1": 1171, "symmetry": "Bu (⊥ b)", "relative_intensity": 33, "raman_active": false, "kinetic_energy": "O 61%, P 39%", "motion": "stretches P–O antisymmetrically"}, {"frequency_cm-1": 1185, "symmetry": "Ag", "relative_intensity": null, "raman_active": true, "kinetic_energy": "O 60%, P 40%", "motion": "stretches P–O antisymmetrically"}, {"frequency_cm-1": 1253, "symmetry": "Bu (⊥ b)", "relative_intensity": 20, "raman_active": false, "kinetic_energy": "O 59%, P 41%", "motion": "stretches P–O antisymmetrically"}]}, "structure": {"cell": {"a": 4.952, "b": 5.975, "c": 10.026, "beta": 90.64}, "sites": [["Mn", "2e", 0.0724, 0.25, 0.2234], ["Sn", "2e", 0.435, 0.25, 0.7189], ["P", "2e", 0.6069, 0.25, 0.4129], ["P", "2e", 0.8677, 0.25, 0.9042], ["O", "2e", 0.1675, 0.25, 0.8667], ["O", "2e", 0.307, 0.25, 0.395], ["O", "2e", 0.6865, 0.25, 0.5621], ["O", "2e", 0.8407, 0.25, 0.0521], ["O", "4f", 0.2864, 0.5523, 0.1676], ["O", "4f", 0.253, 0.5459, 0.6569]], "relaxed_in": "r²SCAN+U (U = 1.7 eV on Mn)", "starting_structure": "a calculated one from the Materials Project"}, "ground_state": {"method": "r²SCAN+U", "program": "dft", "energy_above_hull_meV_per_atom": 32, "magnetic_order": "antiferromagnetic"}, "notes_on_the_results": {"notes": ["The second strongest line, at 1045 cm⁻¹, is 83% as strong as the strongest, so a small error could make them change places.", "The Born charges, as means over directions and each element's atoms, are 2.47 for Mn, 4.17 for Sn, 3.57 for P and −1.72 for O. A line's dipole needn't follow from the mean Born charges, since their principal values run from −3.16 to −0.98 for O."]}, "run_times": {"this_property": ["r²SCAN+U finite-difference Γ-point phonons with their ground state (48 atoms, 30 k-points, spin-polarised): 78 min on 16 vCPUs (Intel Xeon).", "r²SCAN+U single point with Berry-phase polarisation, 73 runs (48 atoms, 48 k-points, spin-polarised): 38 s to 2.3 min each on 16 vCPUs, summing to 1.7 h.", "HSE06 single point (48 atoms, 8 k-points, spin-polarised): 2.3 min on 16 vCPUs (Intel Xeon).", "HSE06 DFPT permittivity and Born charges with their ground state (48 atoms, 8 k-points, further k-points of its own for the field's response, spin-polarised): 15 min on 32 vCPUs (Intel Xeon).", "Together these used 56 vCPU-hours."]}}